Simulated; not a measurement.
{"material": "amorphous C₆₁H₃₉ at 1.731 g/cm³", "family": "covalent amorphous films", "design": {"base": "C", "second": "H", "second_percent": 39, "third": null, "third_percent": 0, "fourth": null, "fourth_percent": 0, "packing": 68}, "nominal_atomic_percent": {"C": 61.0, "H": 39.0}, "method": "One cell of this glass, which learned potentials quenched from the melt and DFT then relaxed. One cell's values scatter about the glass's. Springs hindered gas molecules from forming while it was hot, and where there is Si they also hinder any O from bonding to C or H. The density is an input. So fast a quench leaves far more dangling bonds than a real film has, and the composition may really crystallise or unmix. VASP then calculated the cells in r²SCAN+rVV10 at one k-point, without spin. A cell counts as relaxed if no force is over 0.15 eV/Å. A learned potential proposes how the ions follow a strain or a field, and directions in which it slides are pinned. That can leave one cell's modulus a fifth too high. The moduli are Voigt's averages, an upper bound. Neighbours are counted within 0.4 Å of the sum of their covalent radii but not across four-membered rings, and their means are over the atoms other than hydrogen. The mean bond length averages each kind of bond's median, and leaves out bonds to hydrogen. The formation energy is from the elements' crystals and molecules, whose runs had their own cutoff and k-meshes, with no correction. The electrons' responses are plain r²SCAN's. The spectrum is of independent electrons on a finer mesh, with the empty bands raised by HSE06's shift. The index is at 633 nm, from ε∞ in a finite field, with that spectrum's dispersion. A defect's absorption can pull a cell's index below √ε∞.", "check_against_measurements": {"summary": "Against measurements on deposited films, at their measured densities, this method's mean error, and its root-mean-square error in a change, were: Young's modulus 15% high and 31% (9 cases, and 4 with no value); index 31% high and 76% (10 cases, and 7 with no value); dielectric constant κ 4% low and 23% (13 cases, and 1 with no value). Over amorphous materials of all sorts, they were 1% high and 2% for 50 bond lengths, and 1% high and 13% for 53 coordination numbers. The index did no better than predicting no change. No formation energy or thermal conductivity was compared.", "properties": {"Young's modulus": {"bar": "missed, with an error in a change of 31%, against a bar of 22% and 143% for predicting no change", "least_change_taken_as_resolved": "37%"}, "dielectric constant κ": {"bar": "missed, with an error in a change of 23%, against a bar of 15% and 40% for predicting no change", "least_change_taken_as_resolved": "27%"}, "mean bond length": {"bar": "missed, with an error in a change of 2.7% among films, against a bar of 2% and 22% for predicting no change", "least_change_taken_as_resolved": "4%"}, "mean coordination number": {"bar": "missed, with an error in a change of 13% (15% among films), against a bar of 10% and 69% for predicting no change", "least_change_taken_as_resolved": "17%"}}, "failed": {"refractive index": "an error in a change of 76%, against a bar of 3.5% and 18% for predicting no change"}}, "atoms_in_the_cell": {"C": 85, "H": 54}, "density_g_per_cm3": 1.731, "youngs_modulus_gpa": 89.73, "mean_coordination": 3.318, "mean_bond_length_angstrom": 1.463, "formation_energy_ev_per_atom": 0.182, "pressure_gpa": 3.696, "bulk_modulus_gpa": 77.474, "shear_modulus_gpa": 34.328, "hse06_gap_between_levels_at_gamma_ev": 0.573, "failures": ["It gave no response to a field. Its gap in r²SCAN is under 0.25 eV, which is too narrow for a finite field."], "structure_from_the_learned_potential": {"cubic_cell_side_angstrom": 10.104, "positions_angstrom": {"C": [[5.693, 7.954, 6.903], [0.527, 8.669, 3.503], [5.529, 8.789, 2.826], [3.026, 2.101, 3.36], [5.359, 5.363, 5.109], [8.319, 4.042, 5.548], [7.915, 4.084, 8.061], [8.007, 4.644, 6.712], [7.952, 5.858, 3.529], [6.322, 3.602, 2.068], [9.933, 1.055, 3.676], [5.415, 6.902, 7.809], [9.494, 1.928, 6.378], [1.621, 8.067, 4.35], [8.515, 8.501, 5.977], [2.044, 6.781, 4.217], [8.757, 5.969, 2.349], [7.559, 7.959, 1.78], [5.002, 5.614, 7.632], [10.038, 9.319, 8.481], [9.666, 9.714, 4.032], [2.379, 5.734, 9.956], [4.799, 4.798, 6.431], [8.012, 2.493, 3.092], [5.777, 1.474, 8.024], [1.024, 3.574, 7.221], [6.858, 6.749, 3.725], [8.368, 7.757, 9.264], [2.76, 3.816, 1.397], [2.095, 5.161, 8.708], [4.174, 3.44, 1.081], [2.675, 7.092, 10.019], [5.052, 5.727, 1.688], [0.275, 1.314, 2.197], [3.734, 2.807, 4.516], [2.209, 8.637, 5.554], [8.813, 2.652, 5.361], [0.864, 4.282, 4.622], [6.504, 1.333, 9.263], [2.098, 5.754, 3.163], [7.158, 3.063, 0.964], [6.699, 7.839, 2.838], [5.109, 4.267, 1.711], [2.101, 4.335, 3.76], [8.647, 9.492, 4.875], [7.865, 9.197, 7.229], [9.321, 7.375, 0.253], [1.615, 3.882, 8.439], [3.313, 4.102, 4.556], [4.602, 2.311, 5.586], [6.281, 9.23, 7.404], [8.484, 2.609, 1.678], [3.367, 9.309, 9.132], [1.163, 5.644, 1.992], [2.858, 7.663, 6.254], [5.301, 2.783, 7.802], [8.67, 8.717, 8.401], [9.175, 1.317, 1.262], [5.961, 6.636, 4.845], [2.192, 6.012, 7.632], [2.895, 7.913, 8.9], [6.766, 3.097, 3.247], [9.918, 4.99, 2.412], [5.044, 0.961, 5.804], [5.806, 7.809, 5.544], [8.559, 7.028, 1.486], [8.838, 2.04, 4.097], [4.893, 3.282, 6.601], [1.881, 5.574, 6.356], [6.134, 2.106, 0.254], [2.707, 7.325, 7.658], [2.123, 3.181, 2.653], [2.104, 4.936, 1.019], [8.58, 4.885, 4.382], [0.347, 2.329, 7.223], [9.783, 3.541, 1.876], [4.733, 2.32, 0.451], [1.969, 10.003, 6.037], [5.699, 0.521, 6.976], [9.872, 4.67, 3.9], [1.145, 4.45, 6.079], [8.933, 4.712, 9.009], [2.764, 6.381, 5.445], [3.844, 5.244, 5.297], [0.73, 2.734, 2.173]], "H": [[0.691, 1.633, 7.976], [7.848, 5.715, 6.658], [7.973, 3.002, 8.054], [9.954, 8.236, 0.489], [1.547, 3.16, 9.242], [4.079, 1.647, 10.019], [2.442, 1.253, 3.705], [3.1, 5.902, 2.759], [0.956, 9.04, 2.569], [4.28, 6.078, 1.022], [5.462, 7.19, 8.854], [7.482, 0.863, 9.23], [7.355, 3.827, 0.223], [6.931, 4.359, 8.428], [1.047, 0.602, 1.908], [4.119, 9.344, 9.923], [4.923, 6.183, 2.665], [4.688, 8.461, 3.435], [0.939, 0.182, 5.891], [5.826, 9.788, 3.157], [2.578, 0.626, 5.504], [6.152, 9.247, 8.49], [2.81, 7.546, 0.891], [10.015, 7.819, 3.208], [3.759, 1.696, 2.659], [5.713, 4.605, 4.443], [0.697, 1.336, 4.278], [4.766, 5.109, 8.556], [6.013, 6.093, 1.326], [7.942, 0.21, 4.96], [9.505, 1.4, 0.224], [0.05, 9.968, 9.352], [4.82, 0.242, 5.027], [9.575, 5.412, 8.485], [2.229, 0.003, 7.082], [5.399, 3.453, 8.629], [5.187, 8.911, 1.796], [7.402, 8.773, 1.083], [9.515, 8.154, 6.257], [2.547, 9.958, 9.457], [0.152, 9.907, 7.609], [9.314, 0.869, 6.361], [9.998, 6.592, 10.032], [6.267, 3.104, 4.195], [8.433, 5.249, 9.806], [9.57, 3.964, 9.471], [0.695, 8.546, 8.555], [3.804, 9.745, 8.239], [7.978, 7.593, 5.729], [6.18, 8.688, 5.045], [8.532, 0.445, 1.381], [0.95, 6.623, 1.586], [7.429, 7.225, 9.218], [8.1, 0.149, 7.146]]}}, "structure_relaxed_by_dft": {"cubic_cell_side_angstrom": 10.104, "positions_angstrom": {"C": [[5.693, 7.936, 6.918], [0.528, 8.665, 3.494], [5.614, 8.901, 2.868], [3.051, 2.077, 3.334], [5.368, 5.367, 5.114], [8.318, 4.054, 5.538], [7.866, 4.111, 8.046], [8.001, 4.662, 6.696], [7.956, 5.862, 3.538], [6.353, 3.642, 2.021], [9.919, 1.051, 3.662], [5.414, 6.873, 7.829], [9.48, 1.944, 6.377], [1.622, 8.051, 4.331], [8.522, 8.505, 6.012], [2.053, 6.76, 4.198], [8.751, 5.958, 2.335], [7.557, 7.955, 1.761], [5.007, 5.585, 7.648], [10.023, 9.34, 8.525], [9.674, 9.71, 4.045], [2.402, 5.745, 9.952], [4.829, 4.772, 6.424], [8.01, 2.509, 3.075], [5.789, 1.45, 7.999], [1.044, 3.584, 7.196], [6.868, 6.783, 3.744], [8.381, 7.706, 9.244], [2.787, 3.805, 1.368], [2.101, 5.168, 8.705], [4.209, 3.457, 1.006], [2.681, 7.106, 10.013], [4.994, 5.748, 1.803], [0.268, 1.294, 2.185], [3.756, 2.796, 4.489], [2.195, 8.623, 5.541], [8.788, 2.646, 5.35], [0.882, 4.29, 4.597], [6.51, 1.279, 9.259], [2.108, 5.744, 3.133], [7.133, 2.996, 0.936], [6.739, 7.895, 2.849], [5.13, 4.286, 1.673], [2.119, 4.324, 3.725], [8.667, 9.501, 4.91], [7.859, 9.198, 7.258], [9.326, 7.317, 0.233], [1.642, 3.883, 8.421], [3.332, 4.086, 4.528], [4.63, 2.298, 5.558], [6.272, 9.222, 7.42], [8.475, 2.581, 1.653], [3.359, 9.336, 9.136], [1.159, 5.621, 1.962], [2.871, 7.66, 6.235], [5.34, 2.76, 7.78], [8.667, 8.71, 8.424], [9.168, 1.292, 1.247], [5.956, 6.659, 4.832], [2.18, 6.031, 7.628], [2.896, 7.934, 8.894], [6.819, 3.198, 3.23], [9.911, 4.967, 2.391], [5.035, 0.944, 5.785], [5.787, 7.825, 5.557], [8.554, 6.997, 1.468], [8.805, 2.017, 4.09], [4.93, 3.269, 6.576], [1.862, 5.596, 6.346], [6.111, 2.01, 0.253], [2.713, 7.34, 7.651], [2.143, 3.161, 2.623], [2.121, 4.929, 1.004], [8.583, 4.906, 4.379], [0.357, 2.344, 7.201], [9.777, 3.526, 1.847], [4.716, 2.276, 0.435], [1.915, 9.974, 6.054], [5.689, 0.498, 6.965], [9.889, 4.679, 3.89], [1.141, 4.464, 6.063], [8.922, 4.664, 9.005], [2.777, 6.362, 5.429], [3.857, 5.229, 5.284], [0.735, 2.718, 2.139]], "H": [[0.703, 1.651, 7.962], [7.86, 5.742, 6.648], [7.847, 3.024, 8.048], [9.979, 8.168, 0.471], [1.582, 3.146, 9.216], [4.025, 1.577, 10.082], [2.471, 1.214, 3.669], [3.092, 5.925, 2.707], [0.964, 9.056, 2.569], [4.189, 6.105, 1.18], [5.434, 7.175, 8.875], [7.523, 0.882, 9.212], [7.325, 3.704, 0.134], [6.895, 4.472, 8.4], [1.045, 0.58, 1.899], [4.102, 9.369, 9.941], [4.884, 6.137, 2.811], [4.712, 8.534, 3.367], [0.866, 0.112, 5.939], [5.916, 9.833, 3.362], [2.479, 0.63, 5.51], [6.133, 9.247, 8.507], [2.81, 7.569, 0.888], [10.0, 7.834, 3.175], [3.793, 1.679, 2.628], [5.727, 4.63, 4.426], [0.678, 1.341, 4.282], [4.729, 5.081, 8.567], [5.912, 6.185, 1.403], [7.967, 0.228, 4.994], [9.493, 1.364, 0.204], [0.077, 9.83, 9.49], [4.769, 0.222, 5.019], [9.572, 5.372, 8.494], [2.198, 10.074, 7.097], [5.43, 3.425, 8.615], [5.361, 9.174, 1.84], [7.377, 8.733, 1.024], [9.521, 8.156, 6.305], [2.522, 9.979, 9.449], [0.058, 10.078, 7.751], [9.265, 0.887, 6.391], [9.994, 6.519, 10.024], [6.328, 3.215, 4.184], [8.448, 5.174, 9.839], [9.541, 3.872, 9.42], [0.708, 8.595, 8.414], [3.806, 9.787, 8.251], [7.982, 7.597, 5.759], [6.148, 8.719, 5.07], [8.522, 0.418, 1.375], [0.941, 6.597, 1.548], [7.443, 7.164, 9.181], [8.088, 0.156, 7.191]]}}, "run_times": ["melt and quenches on learned NEPs in LAMMPS, and an anneal on PET-MAD-S 1.6, 6 runs (138 to 139 atoms): 8,367 to 8,531 s each on 4 vCPUs (AMD EPYC).", "r²SCAN+rVV10 relaxation in VASP, 6 runs (138 to 139 atoms): 575 to 871 s each on 16 vCPUs (AMD EPYC).", "r²SCAN response to a field in VASP, with no result, 3 runs: 86 to 1,855 s each on 16 vCPUs (AMD EPYC, Intel Xeon).", "r²SCAN+rVV10 elastic constants in VASP, 6 runs (138 to 139 atoms): 653 to 1,190 s each on 16 vCPUs (AMD EPYC, Intel Xeon).", "HSE06 levels in VASP, 4 runs (138 to 139 atoms): 73 to 513 s each on 16 vCPUs (AMD EPYC).", "r²SCAN optical spectrum in VASP, 4 runs (138 to 139 atoms): 439 to 583 s each on 16 vCPUs (AMD EPYC).", "r²SCAN response to a field in VASP (138 atoms): 3,620 s on 16 vCPUs (AMD EPYC).", "r²SCAN+rVV10 force constants in VASP (138 atoms): 971 s on 16 vCPUs (AMD EPYC)."]}